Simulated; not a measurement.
{"formula": "C10H18N2NiO8", "space_group": "P2_1/c", "property": "refractive index and optical absorption", "method": {"name": "r²SCAN+rVV10 by independent particles, moved to HSE06's gap, without excitons, local fields, phonons or spin–orbit coupling", "program": "dft", "known_error": "We have no test on magnets, and in our tests on 54 other crystals with direct gaps over 1.2 eV, it missed the refractive index measured below the gap by 3% on average."}, "notes": ["In a magnet one shift for all transitions is crude, and those within an ion's own shell, which colour many such crystals, are missing. Local fields would lower the index and the absorption most for light polarised perpendicular to its chains.", "The onsets share the error of HSE06's gap. In our tests on 44 magnetic insulators of 3d metals, HSE06 missed the measured gap, mostly an edge of absorption, by 0.7 eV on average, and was usually too wide.", "The remaining notes are on the crystal's structure and ground state.", "Without a U, the gap in r²SCAN+rVV10 of a compound with moments on an open d shell can be several times too narrow.", "r²SCAN+rVV10 can choose the wrong magnetic order, or give one to a crystal that really has none."], "caution": "The crystal's structure or ground state is in some doubt; see the notes after the results.", "structure": {"cell": {"a": 8.247, "b": 11.813, "c": 7.829, "beta": 114.63}, "sites": [["N", "4e", 0.4239, 0.2153, 0.0297], ["H", "4e", 0.1234, 0.6583, 0.7444], ["H", "4e", 0.1155, 0.7037, 0.5513], ["H", "4e", 0.1566, 0.2389, -0.0543], ["H", "4e", 0.3227, 0.1254, 0.4204], ["H", "4e", 0.3119, 0.6835, 0.2869], ["H", "4e", 0.3751, 0.6269, 0.5147], ["H", "4e", 0.4531, 0.562, 0.3585], ["H", "4e", 0.5265, 0.1234, 0.6309], ["H", "4e", 0.4713, 0.6613, 0.0862], ["Ni", "2a", 0, 0, 0], ["C", "4e", 0.0063, 0.0344, 0.3805], ["C", "4e", 0.0327, 0.5788, 0.9657], ["C", "4e", 0.2631, 0.1755, -0.0018], ["C", "4e", 0.4199, 0.6423, 0.4037], ["C", "4e", 0.451, 0.1664, 0.4974], ["O", "4e", 0.0152, 0.0789, 0.2397], ["O", "4e", 0.0735, 0.6739, 0.9246], ["O", "4e", 0.1476, 0.637, 0.6346], ["O", "4e", 0.2344, 0.075, 0.0248]], "relaxed_in": "r²SCAN+rVV10", "starting_structure": "a measured one from the Crystallography Open Database"}, "values": {"refractive_index_at_long_wavelengths": 1.66, "electronic_permittivity": 2.76, "refractive_index_at_589_nm": 1.69, "refractive_index_at_589_nm_by_polarisation": {"at 43° from a": 1.56, "at 18° from c": 1.75, "along b": 1.76}, "birefringence_at_long_wavelengths": 0.174, "birefringence_at_589_nm": 0.194, "abbe_number": 26, "onset_of_direct_absorption_at_1_per_μm_eV": 4.55, "onset_above_band_gap_eV": 0.14, "onset_of_direct_absorption_at_10_per_μm_eV": 4.6, "direct_absorption_at_589_nm_per_μm": 0, "efficiency_of_an_ideal_solar_cell_0.5_μm_thick_by_direct_absorption_percent": 0.0}, "ground_state": {"method": "r²SCAN+rVV10", "program": "dft", "energy_above_hull_meV_per_atom": 180, "magnetic_order": "ferromagnetic", "kind_of_order_is_decided_in_this_method": false}, "notes_on_the_results": {"notes": ["Every transition is moved up by 1.33 eV, which makes the least direct gap 4.45 eV, as in HSE06. The band gap in HSE06 is 4.41 eV, and without a phonon or the flip of a spin nothing is absorbed between the two.", "The transition across r²SCAN+rVV10's least direct gap, at Γ, is forbidden or nearly so: its Kane energy 2|p|²/m is under 0.01 eV. The first transition at that point whose mean Kane energy is 1 eV or more lies 0.82 eV higher.", "Some polarisation reaches 1 per μm at 4.54 eV, and at 4.78 eV all of them do, a spread of 0.24 eV. The first polarisation lies along c and the last perpendicular to the bc plane, 90° apart.", "Up to 11 eV, the mean ε₂, smoothed by 0.1 eV, has peaks of 3.2 at 5.2 eV, 1.9 at 7.0 eV, 0.60 at 7.7 eV and 2.0 at 8.6 eV.", "The remaining notes are on the crystal's structure and ground state.", "The crystal's relaxation moved far from the starting structure.", "Its volume ends 5% smaller than in the measured structure from which it began. The calculation leaves out thermal and zero-point expansion.", "The magnetic order is undecided, since the lowest states are too close to rank with confidence. The spins lie 7.1 Å or more apart and hardly couple, so they would be paramagnetic at all but the lowest temperatures.", "The gap depends on the order: in r²SCAN+rVV10 and on the same k-points, another state, with opposed spins and no net moment, has a gap that is 0.12 eV wider."]}, "run_times": {"this_property": ["HSE06 single point with band energies (78 atoms, 12 k-points, bands at 6 k-points, spin-polarised): 77 s on 32 vCPUs (AMD EPYC).", "r²SCAN+rVV10 single point with independent-particle optics (78 atoms, 60 k-points, 30-point k-mesh for the optics, 322 bands, k·p interpolation between the k-points, spin-polarised): 3.1 min on 16 vCPUs (AMD EPYC).", "r²SCAN+rVV10 single point with independent-particle optics (78 atoms, 60 k-points, 1 k-point for the optics, 116 empty bands, spin-polarised): 2.5 min on 16 vCPUs (AMD EPYC).", "Together these used 2.2 vCPU-hours."]}}